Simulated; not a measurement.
{"formula": "Hf7B6C3", "space_group": "Cmmm", "property": "orbital make-up of the electronic states", "method": {"name": "r²SCAN, with Löwdin's projections of the states", "program": "our DFT code", "known_error": "In our tests on 61 crystals, our DFT code and VASP agreed within 0.05 eV on a centre and 1 point on a share nine times in ten, but another choice of orbitals often changes a share by 10 to 60% of itself, and typically moves a centre by 0.1 eV, or by 0.3 for an early metal's d and 0.7 for a metal's p."}, "notes": ["Our DFT code projects the states on free atoms' orbitals, made orthogonal by Löwdin's method, and our own script averages over energy, so counts and shares are approximate.", "A shell's centre is the mean energy of the middle 80% of its filled states, over all its element's atoms, and its marks are the means around their 10% and 90% points. Its count includes its share of the bonds, so a formally empty shell has one too.", "Energies are from the Fermi level, and states are counted down to −17 eV. A shell may have gaps between its marks, so its centre is a mean and needn't be a level. Weight in a distant band can pull a mark far out, and the centre too.", "Densities of states are of both spins, and are converged to about 5%, except beside narrow peaks and in dips. Those at the Fermi level are averaged over about 0.1 eV, so beside a steep edge they take in its tail.", "The rest of the states lies in shells that aren't named, such as most elements' outer s, or in no orbital, as between the atoms. Most metals' empty p shells aren't projected on, so their neighbours' counts and shares take in part of that weight.", "These states are calculated without spin–orbit coupling, which would split Hf 5d."], "structure": {"cell": {"a": 3.201, "b": 34.505, "c": 3.39}, "sites": [["Hf", "2a", 0, 0, 0], ["Hf", "4i", 0, 0.132, 0], ["Hf", "4i", 0, 0.2897, 0], ["Hf", "4j", 0, 0.4355, 0.5], ["B", "4j", 0, 0.1839, 0.5], ["B", "4j", 0, 0.2368, 0.5], ["B", "4j", 0, 0.3431, 0.5], ["C", "2c", 0.5, 0, 0.5], ["C", "4i", 0, 0.0677, 0]], "relaxed_in": "r²SCAN", "starting_structure": "a calculated one, made by putting other elements into a structure from the Materials Project or the Crystallography Open Database and relaxing it with the learned potential PET-OMat"}, "values": {"filled_shells": {"Hf 5d": {"electrons_per_atom": 2.9, "centre_eV": null, "lower_mark_eV": null, "upper_mark_eV": -0.9}, "B 2p": {"electrons_per_atom": 2.5, "centre_eV": null, "lower_mark_eV": null, "upper_mark_eV": -2.0}, "C 2p": {"electrons_per_atom": 3.4, "centre_eV": -3.27, "lower_mark_eV": -5.2, "upper_mark_eV": -1.8}}, "states_at_the_fermi_level_per_eV_per_atom": 0.19, "mean_states_per_eV_per_atom_in_ranges_from_the_fermi_level": {"−1.5 to 0 eV": 0.19, "−0.3 to 0 eV": 0.21, "0 to 0.3 eV": 0.19, "0 to 1.5 eV": 0.24}, "shares_at_the_fermi_level_percent": {"Hf 5d": 73, "B 2p": 12, "C 2p": 11, "the rest": 4}, "states_at_the_fermi_level_per_eV_per_atom_of_its_element": {"Hf 5d": 0.32, "B 2p": 0.061, "C 2p": 0.11}}, "ground_state": {"method": "r²SCAN", "program": "our DFT code", "energy_above_hull_meV_per_atom": 41, "magnetic_order": "none"}, "notes_on_the_results": {"notes": ["Part of Hf 5d lies far down, among the s bands, which pull its lower mark down to −9.5 eV, and can pull its centre too, which comes out at −3.66 eV, so neither is given as a value.", "Part of B 2p lies far down, among the s bands, which pull its lower mark down to −9.2 eV, and can pull its centre too, which comes out at −4.56 eV, so neither is given as a value.", "Within 1.5 eV of the Fermi level the density of states, per eV and atom and averaged over about 0.1 eV, is highest (0.33) at +0.95 eV. Within 1.5 eV of the Fermi level it is lowest (0.14) at −0.85 eV."]}, "run_times": {"this_property": ["Our DFT code, r²SCAN single point with density of states (16 atoms, 11×11×11 k-mesh, 8,379-point k-mesh for the density of states): 2.8 min on 16 vCPUs (AMD EPYC)."]}}